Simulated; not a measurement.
{"formula": "TaWC", "space_group": "P3m1", "property": "electric field gradients and quadrupole couplings", "method": {"name": "r²SCAN", "program": "dft", "known_error": "In our tests on 74 crystals, 83 quadrupole couplings of various elements lay typically 10% from the measured ones, and within 25% four times in five, though small ones can be far off."}, "notes": ["The gradients are for atoms at rest. Vzz is the tensor's principal value of largest size. A coupling is the size of eQVzz/h, for the isotope's tabulated quadrupole moment Q (Stone, IAEA, INDC(NDS)-0833, 2021).", "Spin–orbit coupling is left out, which can move the gradients at and beside Ta and W. In our tests it moved some heavy elements' by next to nothing, and Bi's in Bi₂Se₃ by over half.", "We haven't compared a gradient at W with measurement, so the known error doesn't cover it."], "caution": "Some of these results are doubtful; see the notes after them.", "values": {"sites": {"Ta": {"Vzz_1e21_V_per_m2": -6.65, "asymmetry": 0.0, "Vzz_axis": "along c", "isotope": "181Ta", "quadrupole_coupling_size_MHz": 510, "highest_NQR_line_MHz": 109}, "W": {"Vzz_1e21_V_per_m2": -17.2, "asymmetry": 0.0}, "C": {"Vzz_1e21_V_per_m2": -0.13, "asymmetry": 0.0}}}, "structure": {"cell": {"a": 3.088, "c": 4.757}, "sites": [["Ta", "1a", 0, 0, 0], ["W", "1b", "1/3", "2/3", 0.4947], ["C", "1c", "2/3", "1/3", 0.739]], "relaxed_in": "r²SCAN", "starting_structure": "a calculated one from the Alexandria database"}, "ground_state": {"method": "r²SCAN", "program": "dft", "energy_above_hull_meV_per_atom": 98, "magnetic_order": "none"}, "notes_on_the_results": {"notes": ["By Löwdin's projections, Ta's d orbitals hold 3.93 electrons, and dxy + dx²−y² − (dxz + dyz)/2 − dz² is −0.02, with z along the axis of Vzz. These counts move charge from anions to cations, so they compare only between sites with like neighbours, and to about 0.03 electron. A positive imbalance makes Vzz more positive, but uneven p orbitals, which aren't counted, often outweigh it.", "At W and C, a coarser mesh of k-points may change the gradient by up to a quarter, or by 0.04 × 10²¹ V/m² where it is small."]}, "run_times": {"this_property": ["r²SCAN single point with electric field gradients (3 atoms, 28,800 k-points): 27 s on 16 vCPUs (AMD EPYC).", "r²SCAN single point with electric field gradients (3 atoms, 11,475 k-points): 30 s on 4 vCPUs (AMD EPYC).", "r²SCAN single point (3 atoms, 6,174 k-points): 17 s on 4 vCPUs (AMD EPYC).", "Together these used 10 vCPU-minutes."]}}